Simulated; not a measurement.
{"formula": "Cu6PaO8Cl", "space_group": "Fm-3m", "property": "refractive index and optical absorption", "method": {"name": "r²SCAN by independent particles, moved to HSE06's gap, without excitons, local fields, phonons or spin–orbit coupling", "program": "dft", "known_error": "We have no test on magnets, and in our tests on 54 other crystals with direct gaps over 1.2 eV, it missed the refractive index measured below the gap by 3% on average."}, "notes": ["The onsets share the error of HSE06's gap. In our tests on nine magnetic oxides of copper, HSE06's gap was always wider than the measured one, by 1.4 eV on average.", "The remaining notes are on the crystal's structure and ground state.", "Few compounds of Pa have been made, so a missing competing phase is likelier than usual.", "r²SCAN can choose the wrong magnetic order, or give one to a crystal that really has none."], "caution": "Some of these results are doubtful; see the notes after them.", "structure": {"cell": {"a": 9.302}, "sites": [["Cu", "24d", 0, 0.25, 0.25], ["Pa", "4a", 0, 0, 0], ["O", "32f", 0.1419, 0.1419, 0.1419], ["Cl", "4b", 0.5, 0.5, 0.5]], "relaxed_in": "r²SCAN", "starting_structure": "a guess, made by putting other elements into another crystal's structure, and relaxing or resizing it with learned potentials"}, "values": {"refractive_index_at_long_wavelengths": 2.23, "electronic_permittivity": 4.99, "refractive_index_at_589_nm": 2.37, "abbe_number": 10, "onset_of_direct_absorption_at_1_per_μm_eV": 3.31, "onset_above_band_gap_eV": 0.21, "onset_of_direct_absorption_at_10_per_μm_eV": 3.31, "direct_absorption_at_589_nm_per_μm": 0, "efficiency_of_an_ideal_solar_cell_0.5_μm_thick_by_direct_absorption_percent": 2.1}, "ground_state": {"method": "r²SCAN", "program": "dft", "energy_above_hull_meV_per_atom": 0, "magnetic_order": "antiferromagnetic"}, "notes_on_the_results": {"notes": ["Every transition is moved up by 2.35 eV, which makes the least direct gap 3.31 eV, as in HSE06. The band gap in HSE06 is 3.10 eV, and without phonons nothing is absorbed between the two.", "The transition across r²SCAN's least direct gap, at L, is weak: its Kane energy 2|p|²/m is 0.10 eV, as a mean over polarisations. No transition at that point up to 3.0 eV higher has a mean Kane energy of 1 eV. But absorption is strong just above that gap, so the transition across the least direct gap doesn't describe the edge.", "Up to 10 eV, the mean ε₂, smoothed by 0.1 eV, has 5 peaks, of which the lowest in energy and the most prominent are 5.3 at 3.5 eV, 5.0 at 4.1 eV, 4.2 at 5.2 eV and 4.5 at 8.1 eV.", "Sunlight (AM1.5G) offers 1.4 mA/cm² above the band gap of 3.10 eV, of which a film 500 nm thick on a mirror, with no reflection at its front, absorbs 0.8 by direct transitions. With only the radiative loss of a perfect absorber with that gap, a film's efficiency would be 2.1%. That is as uncertain as the absorption near the edge.", "The shift exceeds the gap that it corrects, so the strength of the absorption near the edge is uncertain. Where that absorption is strong, the index is uncertain too, even at long wavelengths. In a magnet one shift for all transitions is crude, and those within an ion's own shell, which colour many such crystals, are missing. Its magnetic order, with its orbitals, has less symmetry than the given structure, and so adds to any difference between polarisations. Domains, or warmth, would average that part out. If p, d or f levels of Pa form a band edge, spin–orbit coupling mixes them, which can brighten a weak or forbidden transition, though not one that parity forbids. r²SCAN misplaces the f levels of Pa, so the transitions from or to them are unreliable.", "The order of its spins splits polarisations that the given structure makes alike, so the spread of the onsets is unsure, and the birefringence may owe something to that order.", "The remaining notes are on the crystal's structure and ground state.", "The crystal's relaxation began in space group R3m with 16 atoms in the primitive cell, and ended within 0.03 Å of the higher symmetry of space group Fm-3m.", "Without a U, the gap in r²SCAN of a compound with moments on an open d shell can be several times too narrow."]}, "run_times": {"this_property": ["HSE06 single point with band energies, 2 runs (16 atoms, 60 k-points, bands at 12 k-points, spin-polarised): 14 to 38 min each on 16 vCPUs (Intel Xeon).", "PBEsol+U single point, 2 runs (16 atoms, 3×3×3 k-mesh, spin-polarised): 53 to 71 s each on 4 vCPUs (Intel Xeon).", "PBEsol+U search for the lowest filling of the orbitals (16 atoms, 3×3×3 k-mesh, spin-polarised, light settings): 70 s on 4 vCPUs (Intel Xeon).", "r²SCAN single point with independent-particle optics, 2 runs (16 atoms, 6×6×6 k-mesh, spin-polarised): 2.7 min (1 k-point for the optics, 33 empty bands) and 53 min (58 empty bands, k·p interpolation between the k-points) on 16 vCPUs (Intel Xeon).", "Together these used 29 vCPU-hours."]}}